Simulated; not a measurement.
{"formula": "CaAg2NiF6", "space_group": "Pmmn", "property": "orbital make-up of the electronic states", "method": {"name": "r²SCAN+U (U = 2.4 eV on Ni), with Löwdin's projections of the states", "program": "our DFT code", "known_error": "In our tests on eleven compounds of Cr to Ni, VASP's U, which acts on other orbitals than our DFT code's, gave the d states 1 to 9 points more of the valence edge, in one made the lowest empty state another band's, and moved the d states' centre up by up to 0.4 eV and the anion's p down by up to 0.6 in the five where those were compared, while another choice of orbitals often changes a share by 10 to 60% of itself."}, "notes": ["Our DFT code projects the states on free atoms' orbitals, made orthogonal by Löwdin's method, and our own script averages over energy, so counts and shares are approximate.", "A shell's centre is the mean energy of the middle 80% of its filled states, over all its element's atoms, and its marks are the means around their 10% and 90% points. Its count includes its share of the bonds, so a formally empty shell has one too.", "What a shell has below the lowest energy that is counted, as in the 2s bands of N, O and F, is left out, so its count can be short.", "Energies are from the valence-band top, and states are counted down to −12 eV. A shell may have gaps between its marks, so its centre is a mean and needn't be a level. Weight in a distant band can pull a mark far out, and the centre too.", "The U lowers the filled states of the shell that it acts on and raises the empty ones, so these figures depend on its size.", "The shares of the highest filled and the lowest empty state are means over any states that are degenerate with them. Those within 0.3 eV can differ, since a flatter band nearby can outweigh that state.", "The empty d shell of Ca is projected on for the shares, and not for the counts.", "The d shell of Ca is wide enough to take in part of the neighbours' states, so its weight in the filled states can be too high.", "The remaining notes are on the crystal's structure and ground state.", "In our tests on five chlorides and bromides, the gap in r²SCAN with a U was up to 1.5 eV too narrow. We have tested no fluoride, whose gap may be several eV too narrow.", "r²SCAN+U can choose the wrong magnetic order, or give one to a crystal that really has none."], "caution": "Some of these results are doubtful; see the notes after them.", "values": {"filled_shells": {"Ag 4d": {"electrons_per_atom": 10.0, "centre_eV": -0.65, "lower_mark_eV": -2.2, "upper_mark_eV": -0.2}, "Ni 3d": {"electrons_per_atom": 8.1, "centre_eV": -1.54, "lower_mark_eV": -4.7, "upper_mark_eV": -0.1}, "F 2p": {"electrons_per_atom": 5.7, "centre_eV": -3.01, "lower_mark_eV": -4.4, "upper_mark_eV": -1.0}}, "shares_within_0.3_eV_of_the_valence_band_top_percent": {"Ag 4d": 52, "Ni 3d": 25, "F 2p": 22, "the rest": 1}, "shares_within_0.3_eV_of_the_conduction_band_bottom_percent": {"F 2p": 4, "Ca 3d": 1, "Ag 4d": 1, "the rest": 95}, "shares_of_the_highest_filled_state_percent": {"Ni 3d": 42, "Ag 4d": 31, "F 2p": 26, "the rest": 1}, "shares_of_the_lowest_empty_state_percent": {"F 2p": 2, "Ag 4d": 1, "Ca 3d": 1, "the rest": 97}, "other_spins_edge_below_the_valence_band_top_eV": 0.14, "other_spins_edge_above_the_conduction_band_bottom_eV": 0.02, "top_and_bottom_have_opposite_spins": true}, "structure": {"origin_choice": 2, "cell": {"a": 5.736, "b": 8.232, "c": 6.171}, "sites": [["Ag", "4e", 0.25, 0.0461, 0.178], ["Ca", "2a", 0.25, 0.25, 0.696], ["Ni", "2b", 0.25, 0.75, 0.7973], ["F", "4e", 0.25, 0.5096, 0.7922], ["F", "4f", 0.0138, 0.25, 0.4121], ["F", "4f", 0.5168, 0.25, 0.9609]], "relaxed_in": "r²SCAN+U (U = 2.4 eV on Ni)", "starting_structure": "a calculated one from the Alexandria database"}, "ground_state": {"method": "r²SCAN+U", "program": "our DFT code", "energy_above_hull_meV_per_atom": 95, "magnetic_order": "ferromagnetic", "kind_of_order_is_decided_in_this_method": false}, "notes_on_the_results": {"notes": ["The rest of the states lies in shells that aren't named, such as most elements' outer s, or in no orbital, as between the atoms. At the conduction-band bottom it is so large that the named shells are a poor description. Most metals' empty p shells aren't projected on, so their neighbours' counts and shares take in part of that weight.", "The remaining notes are on the crystal's structure and ground state.", "The magnetic order is undecided, since the lowest states are too close to rank with confidence."]}, "run_times": {"this_property": ["Our DFT code, r²SCAN+U single point with density of states, 2 runs (20 atoms, 60 k-points, 630-point k-mesh for the density of states, spin-polarised): 47 to 66 s each on 16 vCPUs (AMD EPYC).", "Of these, the runs added for the analysis of the shells (methods run: r²SCAN+U) used 18 vCPU-minutes.", "Of these, the runs added for the analysis of the band edges (methods run: r²SCAN+U) used 13 vCPU-minutes.", "A calculation may also rest on runs that weren't added for it."]}}